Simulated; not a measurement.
{"property": "energy of a planar fault", "host": "InAs", "host_structure": "wurtzite", "fault": "inversion domain boundary of the type IDB* on (1 1 -2 0)", "series": ["The inversion domain boundary of the type IDB* on (1 1 -2 0) in wurtzite crystals", "Planar faults in wurtzite InAs"], "definition": "The energy is the excess over the perfect crystal, for each unit of the fault's area. The two elements change places across the boundary, and one side is shifted by c/2, so that as built no like atoms bond.", "method": "r²SCAN, with plane waves and PAW, in a periodic cell of 112 atoms with no vacuum, and two boundaries in its 61 Å. The learned potential PET-MAD relaxed 4 shaken starts, and 4 in cells doubled in the plane. r²SCAN relaxed the ideal structure, the potential's lowest and a shake of the best, with the atoms and the cell's third vector free. No atom was added or removed. The plane waves faded out smoothly about a cutoff of 390 eV, with Gaussian smearing of 0.01 eV, and energies are taken to zero width. It was relaxed on 4×4×1 k-points, and its energy is on 7×6×1. The DFT code's search for lower electronic states ran on each final structure, and included magnetic ones. HSE06, PBEsol and LDA repeated it as single points on r²SCAN's structures, at 300, 300 and 300 eV. The structures were scaled by 0.996 for PBEsol and 0.986 for LDA, which brings the pure host to that functional's own volume. HSE06 took the coarser mesh, and its energies add r²SCAN's change from that to the finer one. TASK gave band edges alone. There is no spin–orbit coupling, and no vibration or temperature. Neighbours are listed out to 3.22 Å, or to 1.22 times the nearest one's distance if that is more.", "known_errors": "Boundaries of this sort haven't been checked against measurements. Cells half as long again moved 14 faults' energies by 1.2 mJ/m² (0.5%) on average, and at most by 9 (2.5%). A search with about three times the starts changed none of 19 boundaries drawn at random.", "fault_energy_mJ_per_m2": {"r2SCAN": 179, "HSE06": 171, "PBEsol": 169, "LDA": 187}, "agreement": "The methods agree on the sign. They span 18, or 10% of their mean size.", "band_edges": {"about": "These are one-electron levels of the repeated cell, with no exciton. Each shift is from the perfect crystal's edge, aligned by the atoms' potentials midway between faults, and a narrowing over the gap means that the bands overlap. r²SCAN looked for the edges at the crystal's valleys and along lines of the plane's zone, and the other functionals took its best k-points, which are in the cell's first two reciprocal vectors. A share is a level's within 4 Å of a fault's middle, where 29% of the atoms lie. A level that the fault binds weakly or repels depends on the faults' spacing. A shift away from the gap comes from the repetition, and a lone fault has none. Against 12 measured falls of an exciton's energy at stacking faults, HSE06's narrowing had a median error of 23% (0.03 eV). It was within 15% for six of seven faults in 4H-SiC and 78% too large for the (4,1) fault, and 31 to 52% too small in GaN, ZnO and GaAs. Other boundaries' levels weren't checked. Cells half as long again moved five narrowings by 0.02 eV (14%) on average, and more than doubled 3C-SiC's, which is polar.", "HSE06": {"perfect_gap_eV": 0.387, "narrowing_eV": -0.036, "last_filled_level": {"shift_eV": -0.011, "share_near_a_fault": 0.25, "k_in_the_plane": [0.0, 0.0]}, "first_empty_level": {"shift_eV": 0.025, "share_near_a_fault": 0.26, "k_in_the_plane": [0.0, 0.0]}}, "r2SCAN": {"perfect_gap_eV": 0.139, "narrowing_eV": -0.028, "last_filled_level": {"shift_eV": -0.008, "share_near_a_fault": 0.25, "k_in_the_plane": [0.0, 0.0]}, "first_empty_level": {"shift_eV": 0.02, "share_near_a_fault": 0.25, "k_in_the_plane": [0.0, 0.0]}}, "TASK": {"perfect_gap_eV": 0.74, "narrowing_eV": -0.036, "last_filled_level": {"shift_eV": -0.007, "share_near_a_fault": 0.25, "k_in_the_plane": [0.0, 0.0]}, "first_empty_level": {"shift_eV": 0.029, "share_near_a_fault": 0.26, "k_in_the_plane": [0.0, 0.0]}}, "agreement_on_the_narrowing": "The methods agree on the sign. They span 0.008, or 24% of their mean size."}, "at_the_fault_r2SCAN": {"energy_for_each_cell_of_the_plane_meV": 591.8, "area_of_that_cell_ang2": 52.89, "on_the_coarser_mesh_mJ_per_m2": 179, "expansion_along_the_normal_ang": 0.111, "nearest_inequivalent_atoms": [{"element": "In", "height_ang": -5.45, "neighbours_ang": "3 As at 2.643, 1 As at 2.651", "bader_charge_e": 0.85}, {"element": "As", "height_ang": -5.44, "neighbours_ang": "3 In at 2.644, 1 In at 2.651", "bader_charge_e": -0.86}, {"element": "As", "height_ang": -3.3, "neighbours_ang": "2 In at 2.635, 2 In at 2.641", "bader_charge_e": -0.85}, {"element": "In", "height_ang": -3.29, "neighbours_ang": "1 As at 2.631, 2 As at 2.638, 1 As at 2.646", "bader_charge_e": 0.86}, {"element": "In", "height_ang": -1.19, "neighbours_ang": "1 As at 2.616, 1 As at 2.633, 1 As at 2.655, 1 As at 2.666", "bader_charge_e": 0.86}, {"element": "As", "height_ang": -1.14, "neighbours_ang": "1 In at 2.616, 1 In at 2.631, 1 In at 2.655, 1 In at 2.666", "bader_charge_e": -0.86}]}, "starts_on_the_coarser_mesh_r2SCAN": [{"start": "the ideal structure", "atoms": 112, "energy_mJ_per_m2": 179, "sideways_move_from_the_ideal_ang": 0.12, "ended": "as the one given"}, {"start": "the potential's lowest", "atoms": 112, "energy_mJ_per_m2": 179, "sideways_move_from_the_ideal_ang": 0.13}, {"start": "a shake of the best", "atoms": 112, "energy_mJ_per_m2": 179, "sideways_move_from_the_ideal_ang": 0.13}], "perfect_crystal_r2SCAN": {"space_group": "P6_3mc (186)", "unstrained_cell_to_which_the_indices_refer": {"a_ang": 4.311, "b_ang": 4.311, "c_ang": 7.084, "alpha": 90.0, "beta": 90.0, "gamma": 120.0}, "bulk_modulus_at_fixed_shape_and_sites_GPa": 57, "unstrained_gap_eV": 0.14, "atoms": [{"element": "In", "neighbours_ang": "3 As at 2.643, 1 As at 2.652", "bader_charge_e": 0.86}, {"element": "As", "neighbours_ang": "3 In at 2.643, 1 In at 2.652", "bader_charge_e": -0.86}]}, "structure_r2SCAN": {"space_group": "Pbca (61)", "cell_ang": [[7.085, 0.0, 0.0], [0.0, 7.466, 0.0], [0.0, 0.0, 60.57]], "atoms_ang": ["In 7.015 1.243 0.966", "In 3.473 6.223 0.966", "As 4.364 1.245 0.967", "As 0.821 6.221 0.967", "In 7.015 4.976 3.122", "In 3.473 2.490 3.122", "As 4.364 4.978 3.121", "As 0.821 2.488 3.121", "In 7.015 1.242 5.276", "In 3.473 6.224 5.276", "As 4.363 1.246 5.277", "As 0.821 6.220 5.277", "In 7.015 4.975 7.433", "In 3.473 2.491 7.433", "As 4.363 4.980 7.431", "As 0.821 2.487 7.431", "In 7.013 1.236 9.581", "In 3.470 6.230 9.581", "As 4.362 1.250 9.591", "As 0.820 6.216 9.591", "In 7.008 4.962 11.741", "In 3.465 2.504 11.741", "As 4.368 4.981 11.731", "As 0.826 2.485 11.731", "In 6.997 1.196 13.837", "In 3.455 6.271 13.837", "As 4.343 1.265 13.889", "As 0.801 6.201 13.889", "As 3.613 4.998 16.175", "As 7.155 2.468 16.175", "In 0.959 4.929 16.226", "In 4.501 2.537 16.226", "As 3.588 1.248 18.332", "As 7.130 6.218 18.332", "In 0.948 1.229 18.322", "In 4.490 6.237 18.322", "As 3.594 4.983 20.472", "As 7.136 2.483 20.472", "In 0.943 4.969 20.482", "In 4.486 2.497 20.482", "As 3.593 1.247 22.633", "As 7.135 6.220 22.633", "In 0.941 1.242 22.631", "In 4.483 6.224 22.631", "As 3.592 4.979 24.786", "As 7.135 2.487 24.786", "In 0.941 4.975 24.787", "In 4.483 2.491 24.787", "As 3.592 1.245 26.942", "As 7.135 6.221 26.942", "In 0.941 1.243 26.941", "In 4.483 6.223 26.941", "As 3.592 4.978 29.096", "As 7.135 2.488 29.096", "In 0.941 4.976 29.097", "In 4.483 2.490 29.097", "As 3.592 1.245 31.252", "As 7.135 6.221 31.252", "In 0.941 1.243 31.251", "In 4.483 6.223 31.251", "As 3.592 4.978 33.406", "As 7.135 2.488 33.406", "In 0.941 4.976 33.407", "In 4.483 2.490 33.407", "As 3.592 1.246 35.562", "As 7.135 6.220 35.562", "In 0.941 1.242 35.561", "In 4.483 6.224 35.561", "As 3.593 4.980 37.716", "As 7.135 2.487 37.716", "In 0.941 4.975 37.718", "In 4.483 2.491 37.718", "As 3.594 1.250 39.876", "As 7.136 6.216 39.876", "In 0.943 1.236 39.866", "In 4.486 6.230 39.866", "As 3.588 4.981 42.016", "As 7.130 2.485 42.016", "In 0.948 4.962 42.026", "In 4.490 2.504 42.026", "As 3.613 1.265 44.174", "As 7.155 6.201 44.174", "In 0.959 1.196 44.122", "In 4.501 6.271 44.122", "In 6.997 4.929 46.511", "In 3.455 2.537 46.511", "As 4.343 4.998 46.460", "As 0.801 2.468 46.460", "In 7.008 1.229 48.607", "In 3.465 6.237 48.607", "As 4.368 1.248 48.617", "As 0.826 6.218 48.617", "In 7.013 4.969 50.767", "In 3.470 2.497 50.767", "As 4.362 4.983 50.757", "As 0.820 2.483 50.757", "In 7.015 1.242 52.916", "In 3.473 6.224 52.916", "As 4.363 1.247 52.918", "As 0.821 6.220 52.918", "In 7.015 4.975 55.072", "In 3.473 2.491 55.072", "As 4.363 4.979 55.071", "As 0.821 2.487 55.071", "In 7.015 1.243 57.226", "In 3.473 6.223 57.226", "As 4.364 1.245 57.227", "As 0.821 6.221 57.227", "In 7.015 4.976 59.382", "In 3.473 2.490 59.382", "As 4.364 4.978 59.381", "As 0.821 2.488 59.381"]}, "run_times": ["r²SCAN relaxation of the perfect crystal, in the DFT code (4 atoms): 15 s on 8 vCPUs (AMD EPYC).", "a search of a boundary's structures on the learned potential PET-MAD (112 atoms): 81 s on 16 vCPUs (AMD EPYC).", "r²SCAN relaxation of a fault, with single points of it and of the perfect crystal, in the DFT code (112 atoms): 2,948 s on 16 vCPUs (Intel Xeon).", "HSE06 single points on r²SCAN's structures, in the DFT code (112 atoms): 68 s on one H100.", "PBEsol search for the perfect crystal's volume, in the DFT code (4 atoms): 21 s on 8 vCPUs (Intel Xeon).", "PBEsol single points on r²SCAN's structures, in the DFT code, 2 runs (112 atoms): 194 to 285 s each on 16 vCPUs (AMD EPYC, Intel Xeon).", "LDA search for the perfect crystal's volume, in the DFT code (4 atoms): 19 s on 8 vCPUs (Intel Xeon).", "LDA single points on r²SCAN's structures, in the DFT code, 2 runs (112 atoms): 314 to 397 s each on 16 vCPUs (Intel Xeon).", "TASK single points on r²SCAN's structures, in the DFT code (112 atoms): 36 s on one H100.", "TASK single points on r²SCAN's structures, in the DFT code (112 atoms): 879 s on 16 vCPUs (AMD EPYC)."]}